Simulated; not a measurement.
{"material": "amorphous Al₀.₅Ga₀.₅O₀.₉₁N₀.₃₉ on monolayer WS₂", "family": "amorphous insulators on monolayer channels", "design": {"channel": "WS2", "host": "Al", "guest": "Ga", "share": 0.5, "nitrogen": 0.3}, "what": "one periodic stack of amorphous Al₀.₅Ga₀.₅O₀.₉₁N₀.₃₉ and monolayer WS₂, with two interfaces", "formula": "Al31Ga31W12H8N26O58S24", "method": "A stack is periodic, with one perfect trigonal prismatic sheet of 12 formula units between the two faces of a film of the insulator. The film was melted and quenched alone by the learned potential PET-MAD, with every mass set to 25 u, and four hydrogens on each face, which extra anions balance (two H₂O in an oxide). Restraints kept it within 21 Å, the anions apart, and each hydrogen on an anion near its face. That potential, with D3's dispersion, laid the sheet on the film and set the stack's height. Then r²SCAN+rVV10 relaxed its atoms for up to about eight steps at Γ, and r²SCAN at one other k-point lined up the sheet and the film's middle by the potentials at their atoms. The insulator's edges are medians over 6 cells of the glass alone, which PET-MAD quenched and r²SCAN relaxed. They are from PBE0 with 1/ε∞ of exact exchange, in one snapshot of PET-MAD's zero-point and 300 K vibrations. The sheet is cut from the 2H crystal, as r²SCAN+rVV10 relaxes that. Its edges are the free sheet's in HSE06, each moved as spin–orbit coupling moves r²SCAN's. The code is our DFT code, but for the crystal, the spin–orbit shifts and the glass's ε∞, which are VASP's.", "check_against_measurements": {"summary": "This method failed its check, against 20 barriers for holes by photoemission on MoS₂ and WS₂ of one or more layers. A change of insulator was 1.31 eV off (root mean square), where 0.5 was allowed and predicting no change gives 1.28. The values were 1.0 eV off, and the worst, one each of TiO₂ and ZnO, 2.5 eV. Three changes of channel on silica were 0.95 eV off, against 0.57. Six conduction edges by internal photoemission were from 0.4 eV too low to 1.4 eV too high. These figures are from before hydrogen was tethered to the anions in the melt. The channel's gap, which the barrier for electrons subtracts, is unchecked, as are the density, the permittivity and the bonds.", "properties": {}}, "caveats": ["The barriers rest on the dipoles of the film's faces, which the potential and the assumed amount of hydrogen set, and the standard errors leave that out. The potential feels no long-range field, and nothing keeps a film unpolarised. So a stack's barriers are for the film's middle, between faces whose own can differ by 2 eV. An insulator that is grown on a sheet may meet it quite differently, and its screening of the sheet's gap isn't included.", "A stack has a gap if r²SCAN gives it over 0.3 eV at its one k-point. The others are averaged in, and the mean is unsound if they are the majority.", "By our own rule, a cell is partly crystallised if its cations' strongest Bragg peak is over half a perfect crystal's. Glassy ones have 0.15 to 0.4 of it, and some lie between.", "The hybrid's gaps of these glasses can miss those of real films by about 2 eV either way. Silica's is 9.9 eV against a measured 8.9 (Afanas'ev and Stesmans, 2000).", "The quick quench leaves defects in some films, such as molecules of water, or silicon with under four anions."], "against_photoemission": "This very pair wasn't compared. In the check's Al₂O₃ on monolayer WS₂, the barrier for holes is 0.32 eV above one group's measured value. Nitrogen moves the valence edge, and this design may miss by another amount.", "this_stack": {"electron_barrier_ev": 0.449, "hole_barrier_ev": 1.743, "r2scan_gap_at_one_k_point_ev": 2.394}, "mean_of_all_stacks": {"electron_barrier_ev": 0.538, "hole_barrier_ev": 1.65, "percent_with_a_gap": 100.0}, "partly_crystallised": false, "strongest_bragg_peak_of_the_cations": 0.328, "closest_pair_across_without_hydrogen": {"atoms": "S–O", "angstrom": 2.81}, "hydrogens_on_no_anion": 0, "oxygens_with_two_or_more_hydrogens": 0, "quench_ps": 15.6, "structure_from_learned_potential": {"lattice_angstrom": [[10.97, 0.0, 0.0], [-5.485, 9.5, 0.0], [0.0, 0.0, 25.561]], "sites_fractional": [["W", 0.1679, 0.6677, 0.0648], ["S", 0.8329, 0.3342, 0.0054], ["S", 0.8338, 0.3358, 0.127], ["W", 0.333, 0.0011, 0.0657], ["S", 0.0001, 0.6681, 0.0037], ["S", 0.004, 0.6711, 0.1244], ["W", 0.1659, 0.1671, 0.0656], ["S", 0.8316, 0.8344, 0.0044], ["S", 0.8335, 0.8337, 0.1271], ["W", 0.332, 0.4996, 0.066], ["S", 0.999, 0.1674, 0.0046], ["S", 0.0, 0.1683, 0.1271], ["W", 0.5, 0.8337, 0.066], ["S", 0.1662, 0.4994, 0.0042], ["S", 0.1662, 0.5021, 0.127], ["W", 0.4987, 0.3332, 0.0655], ["S", 0.1674, 0.002, 0.004], ["S", 0.1662, 0.001, 0.1268], ["W", 0.666, 0.6675, 0.066], ["S", 0.3326, 0.3337, 0.0044], ["S", 0.3329, 0.3333, 0.127], ["W", 0.833, 0.001, 0.0662], ["S", 0.4994, 0.666, 0.0056], ["S", 0.4985, 0.6663, 0.127], ["W", 0.6663, 0.1672, 0.0664], ["S", 0.3349, 0.8345, 0.0045], ["S", 0.3332, 0.8346, 0.1267], ["W", 0.8335, 0.5017, 0.0653], ["S", 0.5007, 0.1682, 0.005], ["S", 0.4993, 0.1677, 0.1272], ["W", 0.0004, 0.8359, 0.0648], ["S", 0.6657, 0.501, 0.0045], ["S", 0.6645, 0.4997, 0.126], ["W", 0.0001, 0.3343, 0.0659], ["S", 0.6664, 0.0006, 0.0052], ["S", 0.6658, 0.0004, 0.1275], ["N", 0.1933, 0.6994, 0.7298], ["N", 0.9528, 0.49, 0.6751], ["Ga", 0.8984, 0.2963, 0.6953], ["Al", 0.3856, 0.0342, 0.4007], ["O", 0.4589, 0.8945, 0.7216], ["O", 0.7569, 0.2329, 0.4232], ["Al", 0.5535, 0.9439, 0.3619], ["Al", 0.4109, 0.5548, 0.6619], ["Al", 0.8648, 0.7437, 0.7804], ["Al", 0.4899, 0.0279, 0.5668], ["Ga", 0.0938, 0.4727, 0.5382], ["O", 0.6629, 0.3751, 0.4825], ["N", 0.2065, 0.175, 0.3394], ["Al", 0.2576, 0.0219, 0.6393], ["Ga", 0.2327, 0.0794, 0.5297], ["O", 0.1574, 0.1653, 0.4858], ["Ga", 0.3763, 0.7087, 0.7546], ["N", 0.1073, 0.8763, 0.2681], ["O", 0.4313, 0.1476, 0.5306], ["N", 0.1593, 0.0843, 0.5983], ["O", 0.5759, 0.478, 0.8107], ["O", 0.9736, 0.4318, 0.3765], ["O", 0.8557, 0.2206, 0.8951], ["Ga", 0.3711, 0.8007, 0.4683], ["N", 0.6917, 0.1771, 0.6953], ["O", 0.6424, 0.0683, 0.5272], ["O", 0.5882, 0.9574, 0.615], ["Ga", 0.9693, 0.8868, 0.5836], ["O", 0.3724, 0.9267, 0.3474], ["Al", 0.6434, 0.6278, 0.5699], ["Ga", 0.7739, 0.5655, 0.4629], ["O", 0.637, 0.9967, 0.8216], ["N", 0.5771, 0.75, 0.5467], ["O", 0.7463, 0.0139, 0.374], ["O", 0.0723, 0.2514, 0.401], ["N", 0.6715, 0.2596, 0.8206], ["N", 0.8935, 0.1015, 0.7981], ["Ga", 0.2254, 0.8259, 0.3033], ["O", 0.3243, 0.7537, 0.2609], ["O", 0.5179, 0.7749, 0.906], ["O", 0.761, 0.3535, 0.2987], ["Al", 0.5567, 0.5953, 0.7727], ["O", 0.5912, 0.6447, 0.6402], ["O", 0.475, 0.4868, 0.3592], ["O", 0.3365, 0.7861, 0.8166], ["Ga", 0.9533, 0.6924, 0.2848], ["Al", 0.5672, 0.3289, 0.5422], ["N", 0.8901, 0.9705, 0.2914], ["O", 0.0448, 0.4685, 0.4683], ["Ga", 0.3091, 0.4104, 0.5589], ["Ga", 0.0065, 0.5564, 0.7506], ["N", 0.0549, 0.594, 0.5772], ["Ga", 0.4096, 0.2869, 0.332], ["Al", 0.9569, 0.3114, 0.429], ["O", 0.9861, 0.3723, 0.7631], ["O", 0.7054, 0.9036, 0.7112], ["Ga", 0.2241, 0.5591, 0.2702], ["O", 0.3178, 0.3892, 0.6337], ["Al", 0.656, 0.3136, 0.4156], ["O", 0.5091, 0.977, 0.4298], ["N", 0.8548, 0.5671, 0.2237], ["Ga", 0.303, 0.8869, 0.763], ["O", 0.5133, 0.2831, 0.7107], ["Al", 0.4836, 0.1492, 0.8511], ["Ga", 0.1282, 0.233, 0.6293], ["O", 0.8983, 0.1745, 0.4785], ["O", 0.9541, 0.6755, 0.4448], ["N", 0.0952, 0.8818, 0.5243], ["O", 0.4914, 0.442, 0.5503], ["Al", 0.6624, 0.5859, 0.3617], ["O", 0.6964, 0.6471, 0.499], ["Ga", 0.7521, 0.7968, 0.269], ["O", 0.5454, 0.743, 0.7955], ["Al", 0.1632, 0.7818, 0.5595], ["Al", 0.4883, 0.8618, 0.8561], ["Al", 0.934, 0.4, 0.3099], ["O", 0.0452, 0.5186, 0.2637], ["O", 0.2953, 0.5601, 0.5328], ["Ga", 0.6834, 0.4559, 0.2624], ["Al", 0.1383, 0.1279, 0.4144], ["Al", 0.0087, 0.154, 0.5215], ["N", 0.2325, 0.2603, 0.7868], ["O", 0.991, 0.9464, 0.4172], ["O", 0.3301, 0.6521, 0.6389], ["N", 0.504, 0.2971, 0.2685], ["O", 0.7242, 0.489, 0.3944], ["Ga", 0.7251, 0.4508, 0.8124], ["Ga", 0.5815, 0.1882, 0.3004], ["O", 0.0674, 0.6916, 0.3427], ["O", 0.4419, 0.0904, 0.6276], ["N", 0.5043, 0.2078, 0.3739], ["Al", 0.603, 0.7291, 0.4734], ["Ga", 0.1413, 0.3105, 0.3309], ["O", 0.1836, 0.8384, 0.6273], ["O", 0.4357, 0.6819, 0.4391], ["Al", 0.6107, 0.9824, 0.6831], ["Ga", 0.0619, 0.2493, 0.7655], ["N", 0.016, 0.1885, 0.6906], ["Al", 0.5912, 0.2494, 0.6541], ["Ga", 0.8664, 0.5177, 0.6101], ["O", 0.2101, 0.7742, 0.4367], ["O", 0.4042, 0.2285, 0.8835], ["Ga", 0.3355, 0.1981, 0.7474], ["Al", 0.7339, 0.7725, 0.679], ["Al", 0.4137, 0.6102, 0.3726], ["Ga", 0.1487, 0.6482, 0.6549], ["O", 0.2381, 0.0264, 0.4289], ["Al", 0.7883, 0.1704, 0.8332], ["N", 0.7537, 0.6415, 0.2993], ["N", 0.6183, 0.0335, 0.2934], ["Al", 0.7147, 0.9117, 0.7859], ["N", 0.1013, 0.308, 0.5641], ["O", 0.9529, 0.2496, 0.3043], ["Ga", 0.5837, 0.1803, 0.7542], ["Ga", 0.407, 0.7241, 0.5733], ["O", 0.2465, 0.5164, 0.3427], ["O", 0.9104, 0.8843, 0.6578], ["O", 0.7108, 0.9154, 0.4655], ["Al", 0.7088, 0.0807, 0.4629], ["O", 0.7203, 0.6757, 0.7352], ["Ga", 0.0582, 0.6033, 0.4104], ["N", 0.4683, 0.0028, 0.8941], ["Al", 0.0228, 0.0158, 0.7033], ["O", 0.208, 0.0648, 0.6987], ["N", 0.2268, 0.3905, 0.2534], ["Al", 0.5104, 0.8409, 0.2702], ["O", 0.8259, 0.6809, 0.5905], ["O", 0.0851, 0.0499, 0.8745], ["N", 0.3536, 0.846, 0.5397], ["O", 0.6024, 0.7801, 0.2355], ["O", 0.9981, 0.9207, 0.763], ["O", 0.6835, 0.7194, 0.4045], ["O", 0.8873, 0.997, 0.5575], ["O", 0.8021, 0.8289, 0.825], ["Ga", 0.8133, 0.91, 0.4071], ["O", 0.4099, 0.5608, 0.7298], ["N", 0.3915, 0.077, 0.7849], ["Ga", 0.0778, 0.0124, 0.2971], ["N", 0.6815, 0.3651, 0.5993], ["N", 0.8972, 0.6006, 0.7944], ["Al", 0.8104, 0.0773, 0.3084], ["O", 0.5043, 0.7722, 0.3374], ["Ga", 0.6972, 0.9438, 0.5587], ["Al", 0.9637, 0.9946, 0.8254], ["Al", 0.0868, 0.857, 0.4518], ["Ga", 0.2462, 0.1983, 0.8538], ["H", 0.9064, 0.5211, 0.2076], ["H", 0.8439, 0.627, 0.1958], ["H", 0.3212, 0.3962, 0.247], ["H", 0.1643, 0.3381, 0.2223], ["H", 0.5524, 0.7125, 0.8976], ["H", 0.3778, 0.9656, 0.9151], ["H", 0.8439, 0.2879, 0.9151], ["H", 0.5451, 0.0398, 0.922]]}, "structure_after_r2scan": {"lattice_angstrom": [[10.97, 0.0, 0.0], [-5.485, 9.5, 0.0], [0.0, 0.0, 25.561]], "sites_fractional": [["W", 0.1723, 0.661, 0.0642], ["S", 0.8369, 0.3283, 0.0049], ["S", 0.8377, 0.3285, 0.1271], ["W", 0.3373, 0.9942, 0.065], ["S", 0.0042, 0.6611, 0.0031], ["S", 0.0091, 0.6643, 0.1245], ["W", 0.1704, 0.1606, 0.0649], ["S", 0.8364, 0.828, 0.0038], ["S", 0.8382, 0.8272, 0.1269], ["W", 0.3371, 0.4933, 0.0652], ["S", 0.0032, 0.1607, 0.0038], ["S", 0.0047, 0.1612, 0.1269], ["W", 0.5048, 0.8271, 0.0654], ["S", 0.1705, 0.4927, 0.0034], ["S", 0.1712, 0.4952, 0.1264], ["W", 0.5028, 0.3269, 0.0651], ["S", 0.1716, 0.9951, 0.003], ["S", 0.1708, 0.9944, 0.1264], ["W", 0.67, 0.6606, 0.0655], ["S", 0.3368, 0.3272, 0.0034], ["S", 0.3366, 0.3266, 0.1267], ["W", 0.8374, 0.9946, 0.0657], ["S", 0.5039, 0.6594, 0.0045], ["S", 0.5026, 0.6593, 0.1268], ["W", 0.6706, 0.1607, 0.0659], ["S", 0.339, 0.8274, 0.0037], ["S", 0.3376, 0.8274, 0.1263], ["W", 0.8376, 0.4953, 0.0653], ["S", 0.505, 0.162, 0.0043], ["S", 0.503, 0.1604, 0.1269], ["W", 0.0051, 0.8291, 0.0644], ["S", 0.6702, 0.4943, 0.0037], ["S", 0.6679, 0.4925, 0.126], ["W", 0.0041, 0.3275, 0.0655], ["S", 0.6712, 0.9945, 0.0042], ["S", 0.6704, 0.9939, 0.1272], ["N", 0.1903, 0.7006, 0.7293], ["N", 0.951, 0.4903, 0.6744], ["Ga", 0.8975, 0.2965, 0.695], ["Al", 0.3844, 0.0353, 0.4014], ["O", 0.4564, 0.8941, 0.7208], ["O", 0.7562, 0.2355, 0.4238], ["Al", 0.553, 0.946, 0.3623], ["Al", 0.4099, 0.5562, 0.6619], ["Al", 0.8628, 0.7443, 0.7807], ["Al", 0.4894, 0.0301, 0.5668], ["Ga", 0.0942, 0.4753, 0.5383], ["O", 0.6614, 0.3771, 0.4828], ["N", 0.2058, 0.1772, 0.3405], ["Al", 0.2565, 0.0236, 0.6396], ["Ga", 0.2316, 0.0816, 0.5298], ["O", 0.1564, 0.1678, 0.4861], ["Ga", 0.3722, 0.7088, 0.754], ["N", 0.1053, 0.8786, 0.2689], ["O", 0.4296, 0.1491, 0.5305], ["N", 0.1573, 0.0855, 0.5984], ["O", 0.5751, 0.4806, 0.8112], ["O", 0.9712, 0.4332, 0.3766], ["O", 0.8541, 0.2206, 0.8946], ["Ga", 0.3699, 0.8015, 0.4689], ["N", 0.6907, 0.1781, 0.6951], ["O", 0.6418, 0.0704, 0.5273], ["O", 0.5866, 0.9575, 0.6148], ["Ga", 0.9699, 0.8892, 0.5839], ["O", 0.3722, 0.9298, 0.3475], ["Al", 0.643, 0.6297, 0.5697], ["Ga", 0.7739, 0.5672, 0.4633], ["O", 0.6354, 0.9979, 0.8206], ["N", 0.5768, 0.7522, 0.5468], ["O", 0.7456, 0.0173, 0.3745], ["O", 0.0706, 0.2532, 0.4016], ["N", 0.6704, 0.2601, 0.8204], ["N", 0.892, 0.1017, 0.7978], ["Ga", 0.2248, 0.8289, 0.3036], ["O", 0.3234, 0.7565, 0.2615], ["O", 0.5177, 0.7751, 0.9052], ["O", 0.7606, 0.3549, 0.2982], ["Al", 0.5542, 0.597, 0.7733], ["O", 0.5899, 0.647, 0.64], ["O", 0.4732, 0.4885, 0.3599], ["O", 0.334, 0.7864, 0.8158], ["Ga", 0.9517, 0.6947, 0.2857], ["Al", 0.5652, 0.3304, 0.5423], ["N", 0.8882, 0.9715, 0.2928], ["O", 0.0444, 0.471, 0.4684], ["Ga", 0.3083, 0.413, 0.5589], ["Ga", 0.0046, 0.5568, 0.7502], ["N", 0.0539, 0.5959, 0.5771], ["Ga", 0.4083, 0.2885, 0.3329], ["Al", 0.9557, 0.3136, 0.4294], ["O", 0.9852, 0.3738, 0.7628], ["O", 0.7044, 0.9053, 0.7113], ["Ga", 0.2239, 0.5625, 0.2719], ["O", 0.3175, 0.3908, 0.6337], ["Al", 0.655, 0.3156, 0.4161], ["O", 0.5083, 0.9778, 0.4301], ["N", 0.8542, 0.5692, 0.2244], ["Ga", 0.3011, 0.8883, 0.7624], ["O", 0.5133, 0.2853, 0.7108], ["Al", 0.4823, 0.1487, 0.8509], ["Ga", 0.1279, 0.2344, 0.6294], ["O", 0.8978, 0.177, 0.479], ["O", 0.9535, 0.6775, 0.4447], ["N", 0.0939, 0.8837, 0.5244], ["O", 0.4909, 0.4444, 0.5502], ["Al", 0.661, 0.5874, 0.3623], ["O", 0.6965, 0.6496, 0.499], ["Ga", 0.7498, 0.7982, 0.2703], ["O", 0.5431, 0.745, 0.7957], ["Al", 0.1621, 0.7834, 0.5595], ["Al", 0.4876, 0.8594, 0.8543], ["Al", 0.9331, 0.4012, 0.3101], ["O", 0.0453, 0.5208, 0.2644], ["O", 0.2952, 0.5632, 0.5329], ["Ga", 0.6817, 0.4573, 0.263], ["Al", 0.137, 0.1297, 0.415], ["Al", 0.0082, 0.1569, 0.522], ["N", 0.2332, 0.2643, 0.7865], ["O", 0.99, 0.9481, 0.417], ["O", 0.3276, 0.6519, 0.639], ["N", 0.5025, 0.2986, 0.2693], ["O", 0.723, 0.4908, 0.3947], ["Ga", 0.7225, 0.4505, 0.8117], ["Ga", 0.5811, 0.1895, 0.3009], ["O", 0.067, 0.6948, 0.3432], ["O", 0.4407, 0.0922, 0.6276], ["N", 0.5039, 0.2089, 0.3742], ["Al", 0.6034, 0.7313, 0.4734], ["Ga", 0.1413, 0.3132, 0.332], ["O", 0.1818, 0.8407, 0.6271], ["O", 0.4357, 0.684, 0.4395], ["Al", 0.6089, 0.9831, 0.6831], ["Ga", 0.0607, 0.2503, 0.7657], ["N", 0.0152, 0.1899, 0.6905], ["Al", 0.5911, 0.2518, 0.6542], ["Ga", 0.8646, 0.5193, 0.6096], ["O", 0.2097, 0.7763, 0.437], ["O", 0.4039, 0.2292, 0.883], ["Ga", 0.3349, 0.2001, 0.7472], ["Al", 0.7325, 0.7743, 0.6789], ["Al", 0.4134, 0.613, 0.3733], ["Ga", 0.1462, 0.649, 0.6545], ["O", 0.2374, 0.0282, 0.4295], ["Al", 0.7866, 0.1708, 0.8326], ["N", 0.7516, 0.6426, 0.2997], ["N", 0.6177, 0.0348, 0.2936], ["Al", 0.7136, 0.9128, 0.7856], ["N", 0.1011, 0.311, 0.5645], ["O", 0.9536, 0.2517, 0.3046], ["Ga", 0.5824, 0.1811, 0.754], ["Ga", 0.4072, 0.7269, 0.5739], ["O", 0.2455, 0.5201, 0.3442], ["O", 0.9094, 0.8851, 0.6581], ["O", 0.7111, 0.9177, 0.4659], ["Al", 0.7087, 0.0829, 0.463], ["O", 0.7177, 0.6779, 0.7355], ["Ga", 0.0577, 0.6048, 0.4105], ["N", 0.465, 0.9995, 0.8929], ["Al", 0.0208, 0.0172, 0.7038], ["O", 0.2066, 0.0669, 0.6988], ["N", 0.2281, 0.3945, 0.255], ["Al", 0.5095, 0.8432, 0.2705], ["O", 0.8246, 0.6816, 0.5902], ["O", 0.0855, 0.0511, 0.8741], ["N", 0.3528, 0.848, 0.54], ["O", 0.6011, 0.7812, 0.2358], ["O", 0.9963, 0.9219, 0.7633], ["O", 0.6825, 0.7218, 0.4045], ["O", 0.8872, 0.9991, 0.5577], ["O", 0.8, 0.8294, 0.8251], ["Ga", 0.8126, 0.9123, 0.4067], ["O", 0.4082, 0.5622, 0.7298], ["N", 0.3905, 0.0784, 0.7843], ["Ga", 0.0757, 0.0133, 0.2993], ["N", 0.6806, 0.3656, 0.599], ["N", 0.8946, 0.6002, 0.7937], ["Al", 0.8094, 0.0801, 0.3086], ["O", 0.5038, 0.7743, 0.3378], ["Ga", 0.697, 0.9458, 0.5583], ["Al", 0.9613, 0.9951, 0.8259], ["Al", 0.0862, 0.8584, 0.452], ["Ga", 0.2465, 0.1995, 0.8528], ["H", 0.9067, 0.5227, 0.2096], ["H", 0.8462, 0.6296, 0.1961], ["H", 0.3222, 0.4005, 0.2474], ["H", 0.1631, 0.3409, 0.2247], ["H", 0.5543, 0.7145, 0.8964], ["H", 0.3732, 0.9599, 0.9133], ["H", 0.8446, 0.2914, 0.9131], ["H", 0.5414, 0.0348, 0.9209]]}, "definitions": "The barrier for holes is the channel's valence edge less the insulator's, and that for electrons is the insulator's conduction edge less the channel's. By our own rule, the glass's valence edge passes over one filled level for every 20 anions, which in oxides usually puts it 0.2 to 0.7 eV under the highest, and with nitrogen can put it further. Its conduction edge passes over up to as many empty levels that are spread over fewer than ten atoms.", "run_times": ["r²SCAN and HSE06 on the channel in our DFT code, 2 runs (3 to 12 atoms): 22 to 28 s each on 16 vCPUs (AMD EPYC, Intel Xeon).", "melt, quench and vibrations of the glass with PET-MAD, 6 runs (129 atoms): 1,003 to 2,839 s each on 4 vCPUs (AMD EPYC, Intel Xeon).", "r²SCAN relaxation of the glass in our DFT code, 6 runs (129 atoms): 113 to 293 s each on 16 vCPUs (AMD EPYC, Intel Xeon).", "levels of the glass in our DFT code, once with HSE06 and twice with dielectric-dependent PBE0, 6 runs (129 atoms): 234 to 451 s each on 16 vCPUs (AMD EPYC).", "melt and quench of the film with PET-MAD, 16 runs (154 atoms): 1,710 to 3,673 s each on 4 vCPUs (AMD EPYC, Intel Xeon).", "relaxation of the sheet on the film with PET-MAD and D3, 16 runs (190 atoms): 431 to 1,202 s each on 4 vCPUs (AMD EPYC, Intel Xeon).", "r²SCAN+rVV10 relaxation of the stack in our DFT code, 16 runs (190 atoms): 59 to 179 s each on 16 vCPUs (AMD EPYC, Intel Xeon)."]}